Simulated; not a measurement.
{"material": "amorphous Hf₇₄Al₁₉Si₇ oxide", "nominal_atomic_percent": {"Al": 6.54, "Hf": 25.47, "O": 65.58, "Si": 2.41}, "how_its_cells_were_made": "The learned potential PET-MAD-S 1.6 cooled 6 melts of about 99 atoms (starting temperature 4100 to 4500 K) at 91 to 99 K/ps, with its pressure corrected to DFT's, to 45% of their starting temperature, and then to 300 K in a few ps. VASP, in r²SCAN+rVV10 without spin, then relaxed each glass's atoms and volume at 0 K. Springs kept the hot anions from pairing. So fast a quench leaves more disorder than a real glass has, and the composition may really crystallise or unmix.", "cell": "Number 4 of 6. One cell's values scatter about the glass's.", "atoms_in_the_cell": {"Al": 6, "Hf": 25, "O": 65, "Si": 3}, "structure": {"method": "A learned potential's quench, last relaxed in r²SCAN+rVV10 by our DFT code.", "cubic_cell_side_angstrom": 10.564, "positions_angstrom": {"Al": [[3.44, 8.11, 5.99], [8.66, 2.54, 9.81], [5.94, 0.1, 6.57], [10.19, 3.42, 4.45], [1.6, 1.6, 8.81], [5.04, 8.27, 8.61]], "Hf": [[6.37, 0.15, 10.07], [3.05, 0.95, 1.12], [4.17, 6.48, 3.08], [0.34, 2.59, 1.46], [6.5, 8.52, 1.63], [8.61, 9.51, 7.54], [1.09, 5.57, 2.87], [9.44, 8.01, 2.72], [1.52, 9.28, 7.76], [8.61, 5.22, 1.17], [2.05, 9.11, 2.92], [2.82, 1.1, 5.93], [6.9, 7.46, 5.66], [5.36, 0.48, 3.45], [5.14, 5.45, 0.15], [10.18, 10.22, 0.04], [5.05, 2.51, 8.71], [10.36, 0.41, 5.15], [7.39, 5.7, 8.45], [0.03, 6.94, 5.7], [2.08, 4.45, 9.86], [10.07, 2.65, 7.3], [8.39, 0.62, 2.65], [7.0, 3.5, 6.28], [2.24, 7.8, 0.08]], "O": [[5.02, 7.77, 6.69], [1.12, 0.69, 7.19], [8.85, 6.41, 9.84], [6.18, 1.79, 7.03], [1.44, 10.39, 9.51], [1.94, 2.33, 10.44], [10.31, 4.01, 2.8], [4.73, 0.37, 5.35], [9.94, 6.26, 7.5], [7.79, 4.45, 2.83], [10.17, 6.35, 1.78], [3.42, 7.99, 4.24], [7.03, 4.84, 10.45], [0.66, 2.37, 5.51], [5.67, 9.98, 8.18], [0.9, 0.56, 1.44], [8.55, 3.64, 8.25], [6.44, 0.16, 1.56], [5.97, 3.73, 4.62], [1.46, 4.47, 1.13], [5.29, 4.81, 2.19], [7.24, 5.58, 6.39], [5.66, 6.6, 9.09], [10.34, 8.49, 9.0], [10.32, 9.07, 6.45], [9.09, 0.86, 6.72], [8.32, 10.19, 9.39], [3.19, 8.35, 8.92], [0.43, 5.16, 4.83], [7.7, 7.69, 7.62], [9.58, 3.73, 0.23], [3.25, 6.08, 10.39], [7.77, 7.04, 1.97], [6.01, 9.04, 3.48], [5.01, 7.15, 1.44], [5.84, 8.79, 10.3], [3.45, 0.03, 2.95], [3.0, 9.41, 1.01], [3.09, 9.71, 6.66], [5.98, 6.25, 4.11], [7.22, 9.58, 6.03], [1.17, 3.42, 8.26], [9.84, 1.76, 3.53], [1.59, 10.37, 4.58], [9.4, 9.83, 3.78], [3.41, 2.63, 4.84], [4.1, 3.87, 9.89], [8.93, 3.45, 5.68], [9.08, 1.4, 0.86], [2.43, 7.06, 2.08], [4.52, 1.06, 10.23], [0.96, 6.31, 9.63], [6.92, 2.07, 9.7], [3.06, 4.74, 3.37], [8.58, 9.39, 1.42], [2.06, 2.41, 2.57], [10.13, 1.59, 9.16], [8.76, 7.35, 4.7], [4.48, 2.24, 2.41], [3.3, 1.81, 7.84], [5.95, 4.15, 7.95], [0.68, 7.64, 3.81], [7.1, 1.28, 3.95], [1.85, 7.47, 6.54], [0.52, 8.67, 1.25]], "Si": [[6.35, 4.74, 3.44], [3.35, 3.07, 3.31], [10.15, 6.83, 8.99]]}}, "density": {"method": "The volume that VASP's r²SCAN+rVV10 gave after the learned potential's quench.", "known_error": "It was 4% from the measured density (root mean square) in 45 oxide glasses and dense films.", "g_per_cm3": 8.1}, "thermal_conductivity": {"method": "Calculated by the harmonic theory of Allen and Feldman, in r²SCAN+rVV10 without spin, by our plane-wave PAW DFT code. That relaxed the cell's atoms again at its volume, to 0.003 eV/Å, and found its force constants by perturbation theory, at 500 eV and Γ. They were interpolated to 4×4×4 wavevectors, with the long-ranged forces of the Born charges. A mode's diffusivity sums its couplings to the others by the heat flux, and we gave that sum's delta function a Gaussian's standard deviation of 1.3 meV, which is four spacings of the lower half of the modes. The modes have Bose–Einstein statistics, and the structure is frozen at every temperature. Anharmonicity, the long free paths of sound waves, any electrons' heat and a film's interfaces are left out.", "known_error": "It usually reads low, and it failed its check on films. For about 55 bulk oxide glasses at room temperature, it gave a median 0.8 of the measured value, and 0.65 to 1.1 for eight in ten. About a quarter of those were measured as diffusivities, which we multiplied by our own heat capacities. For 19 oxide and nitride films the median was 0.8 too, but that range was 0.5 to 1.6, and it predicted the changes between one laboratory's films no better than assuming none. In–Zn and In–Ga–Zn oxides read 0.45 to 0.75, and no oxide of Hf or Zr could be checked. Other temperatures are nearly unchecked, and the cold values can be much lower still, as Si₃N₄'s was at 100 K.", "at_300_k_w_per_m_k": 0.798, "along_x_y_and_z_at_300_k_w_per_m_k": [0.805, 0.799, 0.788], "by_temperature_w_per_m_k": {"100 K": 0.363, "150 K": 0.515, "200 K": 0.637, "250 K": 0.73, "300 K": 0.798, "400 K": 0.885, "500 K": 0.934, "600 K": 0.964}}, "dielectric_response": {"method": "Perturbation theory in r²SCAN+rVV10 by our DFT code, on a shifted 2×2×2 mesh, with the ions' part from the harmonic modes at Γ. One soft mode can dominate that part in a cell.", "known_error": "These weren't themselves checked against measurements. In 356 oxide cells both constants were a median 2% above those of a method in VASP, whose static constant erred by about 25% against measured oxides. That one was 1.6 to 1.8 times too high for five of nine films with much La or Zr, and only 0.4 to 0.6 of the four highest measured constants, those of Nb₂O₅, SrTa₂O₆, LaLuO₃ and a bismuth borate.", "electronic_dielectric_constant": 3.99, "static_dielectric_constant": 15.6, "mean_born_charges_e": {"Al": 3.11, "Hf": 4.87, "O": -2.33, "Si": 3.59}}, "run_times": ["r²SCAN+rVV10 relaxation, perturbation theory with a field and Allen–Feldman sums in our DFT code (99 atoms): 1,326 s on 16 vCPUs (AMD EPYC)."]}